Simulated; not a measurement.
{"reaction": "[BF₂(OH)(H₂O)] + HF ⇌ [BF₃(H₂O)] + H₂O", "what": "Exchange of hydroxide, oxide or water for HF, to give B(III) with 3 × fluoride, at a net charge of 0", "ligand": {"name": "fluoride", "as_a_neutral_molecule": "HF", "SMILES_without_its_movable_protons,_and_with_its_donors_numbered": "[F-:1]"}, "about": "An equilibrium in water at 25 °C and infinite dilution, of the sort that decides what wet etches, cleans and polishes dissolve and keep in solution. A complex here has one central atom, and is given in its lowest form found, with whatever number of bound waters that has. Ions and ligands are crossed to fill series, so many of these species would really precipitate, polymerise or react further, or form too slowly to be seen, and none of that is considered.", "series": ["Exchange of hydroxide, oxide or water for HF, to give M(III) with 3 × fluoride, at a net charge of 0", "Exchange of hydroxide, oxide or water for L, with a charge of 0, to give B(III) with 3 × L, at a net charge of 0", "Exchange of hydroxide, oxide or water for HF, to give B(III) with n × fluoride, at a net charge of 0", "Exchange of hydroxide, oxide or water for HF, to give B(III) with 3 × fluoride, at a net charge of q"], "method": {"solvent": "There are two models of the water, both inside a continuum. The fuller one gives each solute 12 explicit outer waters, beyond any that are bound to its centre. The other has no outer waters. The continuum has no hydrogen bonds, and hydrates small or highly charged ions too weakly, so without outer waters a reaction that neutralises charge is often too favourable by many powers of ten.", "structures": "The learned potential OrbMol-v2, with a cheap continuum and corrections from DFT, searched the number of bound waters, the donors, the protons' places, the shape and the conformation. The lowest forms were then relaxed in B3LYP-D4 by PySCF, in C-PCM water with SMD's radii, with def2-SVP on H to F, def2-TZVP on heavier atoms (less the main groups' f functions), and diffuse functions on N, chalcogens and halogens. They were ranked by their free energy in ωB97M-V, the main method, less 8 kJ/mol for each bound water, which is our estimate of its gain from outer waters. The lowest was given outer waters, as were any close second and any likely form with one or two more bound waters, which may last only among outer ones. The lowest of those was then taken, by that method and the potential's vibrations, or by DFT's own where those were in doubt. It's used in every method. The model with no outer waters uses the form from which that cluster was begun, which needn't be its own lowest. Except under its clusters, a species is described below as it is with no outer waters.", "outer_waters": "The learned potential searched about 250 arrangements of the outer waters on that form, and B3LYP-D4 relaxed the whole of the likeliest cluster in which the solute keeps its protons and ligands. Its vibrations are from one-sided differences of DFT's forces, less the potential's estimate of their anharmonic error. A solute X has the chemical potential of X(H₂O)₁₂, less that of (H₂O)₁₂ at a twelfth of the liquid's concentration. One minimum so stands for the liquid's many arrangements. Bound waters may come off as it relaxes, which leaves more than 12 outer ones, and those further ones are subtracted at water's own chemical potential. The solute's conformation isn't searched again among the waters, so it may keep an inner hydrogen bond that they would really open. A free ligand, or an ion with only water's ligands, usually has the mean of two or three independent searches. Any CCSD(T) value with outer waters is ωB97M-V's, plus what CCSD(T) changes in the reaction without them, in which each proton is for this counted as H₃O⁺ less H₂O. There is none if a species has another form among the waters.", "free_energies": "All methods share the terms for nuclear motion: a rigid rotor with B3LYP-D4's unscaled harmonic vibrations, from differences of its forces, with Grimme's free-rotor entropy for modes under about 100 cm⁻¹. Small imaginary wavenumbers, which waters' nearly free turns often give, count as real. The terms include the spin's multiplicity and the symmetry number, which for a complex and its clusters is that of its donors on the nearest ideal polyhedron, halved if it's chiral and its ligand isn't. A linear complex has the whole molecule's, if that is larger. Other forms, conformers and orbital degeneracy aren't counted. Solutes are at 1 mol/L, and water is the pure liquid.", "energies": "Final energies are single points by PySCF, in the def2-TZVPD basis with density fitting, in SMD's continuum of water at 25 °C, with SMD18's radii for Br and I and at least 2 Å for each metal. Elements past Kr have def2's scalar-relativistic core potentials, and there is no other relativity, no spin–orbit coupling and no counterpoise correction. The second continuum is C-PCM, with 1.2 times the van der Waals radii (1.32 Å for H, and at least 2.4 Å for metals) and no surface tensions. The values in a vacuum are on the same structures. There most ions with two or more negative charges don't bind their last electrons, which only the basis holds in. CCSD(T) is a composite estimate of its basis limit in a vacuum, with ωB97M-V's solvation energy added: Hartree–Fock in quadruple zeta, MP2's correlation extrapolated from triple and quadruple zeta (both by PySCF), and Psi4's DLPNO-CCSD(T) less its local MP2 in triple zeta, with its normal cut-offs, but for a tight one on pairs and looser ones on triples. The bases are jun-cc-pV(n+d)Z for H, B to F and Al to Cl, cc-pwCVnZ for the d block, and aug-cc-pwCVnZ less its highest diffuse shell for the heavier p block, with core potentials from Cu on. The d block's outer cores and the heavier p block's d shells are correlated, and other cores are frozen. On 14 small reactions of ours, the local approximation was 0.014 eV (0.6% of their mean size) from canonical CCSD(T) on average, and at most 0.04 eV (3%), and bound every complex a little too weakly.", "water": "With outer waters, a water molecule's chemical potential is the step from (H₂O)₁₂ to (H₂O)₁₃, by the means of about 16 searches of each. Without them, it's that of one molecule in the continuum, at 55.34 mol/L.", "properties": "Charges, spins and Wiberg's bond orders are of ωB97M-V's orbitals in SMD, in intrinsic atomic orbitals that are built on the free atoms' Hartree–Fock orbitals. The frontier levels are that calculation's too, where the lowest empty one is often a diffuse state, and the dipole is about the centre of mass.", "tests": "Of 464 species that were searched again with twice the starts, 13 came out over 14 kJ/mol lower with outer waters, which is 2.5 powers of ten in a constant, and 13 as much higher. The largest fall was 25 kJ/mol. Of 925 searches of outer waters on ions that had several, 1 ended over 25 kJ/mol above their middle one, or the lower of two. Such a stray is left out, but wouldn't be noticed in a complex with a ligand, which nearly always has only one. In 189 reactions with no outer waters, ωB97M-V/def2-QZVPPD was 2.9 kJ/mol from the main method on average (4.2% of their free energies' mean size). In 189 reactions with no outer waters, ωB97M-V by Psi4 was 0.9 kJ/mol from the main method on average (1.3% of their free energies' mean size).", "runs": "The runs below include those on rival forms, whose warnings needn't apply to the forms that are used."}, "results": [{"model": "with 12 outer waters", "equation": "[BF₂(OH)(H₂O)] + HF ⇌ [BF₃(H₂O)] + H₂O", "known_error": "We found too few measured constants of this sort to check it. As a rough guide, this is the check of our binding constants. Against 553 binding constants that were measured, or follow from measured constants, ωB97M-V's values with 12 outer waters were 2.5 powers of ten off on average (50% of their mean size), with a mean error of +1.8.", "scatter": "Independent searches of one solute's outer waters scatter by about 6 kJ/mol, which here is a standard deviation of about 1.5 in the value.", "log₁₀ K of exchange": {"ωB97M-V": 2.8, "PBE0-D3(BJ)": 1.9, "r²SCAN-D4": 1.5, "CCSD(T)": 2.9}, "agreement": "The 4 methods agree in sign, and span 1.4, or 50% of ωB97M-V's value. They share the structures and the model of the water, whose errors aren't in that spread."}, {"model": "with no outer waters", "equation": "[BF₂(OH)(H₂O)] + HF ⇌ [BF₃(H₂O)] + H₂O", "known_error": "We found too few measured constants of this sort to check it. As a rough guide, this is the check of our binding constants. Against 553 binding constants that were measured, or follow from measured constants, ωB97M-V's values with no outer waters were 9.3 powers of ten off on average (185% of their mean size), with a mean error of +9.3.", "log₁₀ K of exchange": {"ωB97M-V": 5.3, "PBE0-D3(BJ)": 5.3, "r²SCAN-D4": 5.8, "LC-ωPBE-D3(BJ)": 5.3, "CCSD(T)": 5.5}, "agreement": "The 5 methods agree in sign, and span 0.5, or 9% of ωB97M-V's value. They share the structures and the model of the water, whose errors aren't in that spread.", "in_another_continuum": {"ωB97M-V in C-PCM": 4.7}}], "free_energy's_parts_kJ_per_mol": {"ωB97M-V energy in a vacuum": -35.3, "ωB97M-V SMD solvation": -7.6, "B3LYP-D4 nuclear motion, with spin and symmetry": 12.5, "total with no outer waters": -30.4, "ωB97M-V change to the model with outer waters": 14.4, "total with 12 outer waters": -16.0}, "species": [{"species": "[BF₂(OH)(H₂O)]", "spin": "singlet", "coordination_number": 4, "shape": "tetrahedral", "bonds_to_the_centre": [{"donor": "F", "B3LYP-D4_lengths_Å": [1.393, 1.396], "ωB97M-V_bond_orders": [0.75, 0.74]}, {"donor": "OH", "B3LYP-D4_lengths_Å": [1.402], "ωB97M-V_bond_orders": [0.9]}, {"donor": "H₂O", "B3LYP-D4_lengths_Å": [1.621], "ωB97M-V_bond_orders": [0.5]}], "ωB97M-V_charges_e": {"B": 1.08, "F, on average": -0.51, "OH": -0.39, "H₂O": 0.33}, "most_positive_proton": {"on": "O", "ωB97M-V_charge_e": 0.463, "B3LYP-D4_bond_length_Å": 0.976}, "ωB97M-V_levels_eV": {"highest filled": -11.674, "lowest empty": 0.617}, "ωB97M-V_dipole_D": 7.17, "ωB97M-V_SMD_solvation_energy_kJ_per_mol": -93.3, "CCSD_T1_diagnostic": 0.0107, "B3LYP-D4_zero_point_energy_kJ_per_mol": 128.7, "symmetry_number": 1, "searched": {"relaxations by the learned potential": 264, "constitutions ranked by DFT": 4, "forms that DFT began to relax": 5}, "other_forms": [{"form": "[BF₂(OH)]", "spin": "singlet", "shape": "trigonal planar", "donors": {"F": 2, "OH": 1}, "free_energy_above_it_with_no_outer_waters_kJ_per_mol": {"ωB97M-V": 6.5, "PBE0-D3(BJ)": 5.7, "r²SCAN-D4": 8.1, "LC-ωPBE-D3(BJ)": 7.8}}], "its_clusters_with_outer_waters": [{"hydrogen_bonds_given_to_the_outer_waters": 3, "hydrogen_bonds_taken_from_them": 3, "ωB97M-V_charge_on_them_e": 0.22, "B3LYP-D4_bonds_to_the_centre_Å": {"F": [1.41, 1.436], "OH": [1.416], "H₂O": [1.514]}, "ωB97M-V_chemical_potential_less_that_with_no_outer_waters_kJ_per_mol": -16.6}]}, {"species": "HF", "spin": "singlet", "most_positive_proton": {"on": "F", "ωB97M-V_charge_e": 0.511, "B3LYP-D4_bond_length_Å": 0.936}, "ωB97M-V_most_negative_donor's_charge_e": -0.51, "ωB97M-V_levels_eV": {"highest filled": -14.327, "lowest empty": 2.126}, "ωB97M-V_dipole_D": 2.17, "ωB97M-V_SMD_solvation_energy_kJ_per_mol": -17.9, "CCSD_T1_diagnostic": 0.01, "B3LYP-D4_zero_point_energy_kJ_per_mol": 23.4, "symmetry_number": 1, "searched": {"relaxations by the learned potential": 88, "constitutions ranked by DFT": 1, "forms that DFT began to relax": 1}, "its_clusters_with_outer_waters": [{"hydrogen_bonds_given_to_the_outer_waters": 1, "hydrogen_bonds_taken_from_them": 2, "ωB97M-V_charge_on_them_e": 0.17, "ωB97M-V_chemical_potential_less_that_with_no_outer_waters_kJ_per_mol": -12.1}, {"hydrogen_bonds_given_to_the_outer_waters": 1, "hydrogen_bonds_taken_from_them": 1, "ωB97M-V_charge_on_them_e": 0.16, "ωB97M-V_chemical_potential_less_that_with_no_outer_waters_kJ_per_mol": -9.1}, {"hydrogen_bonds_given_to_the_outer_waters": 1, "hydrogen_bonds_taken_from_them": 2, "ωB97M-V_charge_on_them_e": 0.17, "ωB97M-V_chemical_potential_less_that_with_no_outer_waters_kJ_per_mol": -8.6}]}, {"species": "[BF₃(H₂O)]", "spin": "singlet", "coordination_number": 4, "shape": "tetrahedral", "bonds_to_the_centre": [{"donor": "F", "B3LYP-D4_lengths_Å": [1.381, 1.382, 1.384], "ωB97M-V_bond_orders": [0.76, 0.76, 0.76]}, {"donor": "H₂O", "B3LYP-D4_lengths_Å": [1.574], "ωB97M-V_bond_orders": [0.55]}], "ωB97M-V_charges_e": {"B": 1.15, "F, on average": -0.5, "H₂O": 0.36}, "most_positive_proton": {"on": "O", "ωB97M-V_charge_e": 0.472, "B3LYP-D4_bond_length_Å": 0.977}, "ωB97M-V_levels_eV": {"highest filled": -13.288, "lowest empty": 0.615}, "ωB97M-V_dipole_D": 7.54, "ωB97M-V_SMD_solvation_energy_kJ_per_mol": -88.0, "CCSD_T1_diagnostic": 0.0106, "B3LYP-D4_zero_point_energy_kJ_per_mol": 99.1, "symmetry_number": 3, "searched": {"relaxations by the learned potential": 352, "constitutions ranked by DFT": 6, "forms that DFT began to relax": 6}, "B3LYP-D4_harmonic_wavenumbers_cm⁻¹": "175 313 326 461 466 483 621 682 861 871 1114 1170 1604 3679 3738", "B3LYP-D4_atoms_Å": "B 0.000 0.000 0.000; F 1.275 -0.196 0.494; F -0.376 -0.945 -0.935; F -0.938 0.141 1.008; O 0.076 1.355 -0.796; H -0.752 1.629 -1.237; H 0.401 2.124 -0.287", "its_clusters_with_outer_waters": [{"hydrogen_bonds_given_to_the_outer_waters": 2, "hydrogen_bonds_taken_from_them": 2, "ωB97M-V_charge_on_them_e": 0.25, "B3LYP-D4_bonds_to_the_centre_Å": {"F": [1.394, 1.394, 1.43], "H₂O": [1.483]}, "ωB97M-V_chemical_potential_less_that_with_no_outer_waters_kJ_per_mol": -21.1}], "the_first_cluster's_B3LYP-D4_atoms_Å": "B 0.000 0.000 0.000; F -0.150 0.629 1.235; F 0.881 -1.115 0.153; F -1.217 -0.456 -0.503; O 0.575 0.973 -0.961; H 0.648 0.666 -1.949; H 1.434 1.478 -0.670; O 3.656 1.433 2.098; H 3.549 1.966 2.900; H 3.258 0.542 2.298; O 0.672 0.239 -3.384; H 0.757 1.004 -3.974; H 1.441 -0.361 -3.609; O 3.306 -1.708 -1.211; H 3.886 -1.980 -0.458; H 2.448 -1.495 -0.800; O 4.858 -2.071 1.000; H 5.398 -1.245 0.963; H 5.453 -2.807 1.272; O 5.951 0.461 0.768; H 5.272 0.885 1.335; H 5.598 0.594 -0.141; O 2.671 2.226 -0.302; H 2.556 3.208 -0.352; H 2.985 2.013 0.615; O 4.671 0.599 -4.400; H 4.287 1.390 -4.808; H 4.666 0.780 -3.426; O 4.561 0.732 -1.672; H 4.105 -0.136 -1.549; H 3.920 1.379 -1.298; O 2.702 -1.082 2.391; H 3.462 -1.536 1.951; H 1.983 -1.127 1.737; O 6.402 -4.234 1.765; H 7.180 -4.381 1.204; H 6.763 -4.149 2.662; O 2.752 -1.372 -3.939; H 3.437 -0.717 -4.214; H 3.024 -1.632 -3.034; O 2.351 4.932 -0.435; H 2.954 5.358 -1.065; H 1.464 5.190 -0.735"}], "run_times": ["a search by a learned potential (OrbMol-v2, with a cheap continuum), with single points by B3LYP-D4 in C-PCM water in PySCF, 4 runs (2 to 7 atoms): 18 to 70 s each on 8 vCPUs (AMD EPYC, Intel Xeon).", "relaxation of the likeliest forms by B3LYP-D4 in C-PCM water, in PySCF, 5 runs (2 to 8 atoms): 16 to 108 s each on 4 vCPUs (AMD EPYC, Intel Xeon).", "a search by a learned potential (OrbMol-v2, with a cheap continuum), with single points and forces by B3LYP-D4 in C-PCM water in PySCF, 2 runs (7 to 8 atoms): 49 to 68 s each on 8 vCPUs (AMD EPYC).", "vibrations by B3LYP-D4 in C-PCM water, in PySCF, 5 runs (2 to 8 atoms): 5 to 85 s each on 4 vCPUs (AMD EPYC, Intel Xeon).", "def2-TZVPD single points in PySCF, in four functionals in SMD water, and in ωB97M-V also in C-PCM and a vacuum, 7 runs (2 to 8 atoms): 9 to 100 s each on 4 vCPUs (AMD EPYC, Intel Xeon).", "a search of outer waters by a learned potential (OrbMol-v2, with a cheap continuum), 5 runs (38 to 44 atoms): 374 to 856 s each on 32 vCPUs (AMD EPYC, Intel Xeon).", "relaxation with outer waters by B3LYP-D4 in C-PCM water, in PySCF, 5 runs (38 to 44 atoms): 313 to 445 s each on 16 vCPUs (AMD EPYC, Intel Xeon).", "vibrations with outer waters by B3LYP-D4 in C-PCM water, in PySCF, 5 runs (38 to 44 atoms): 856 to 1,473 s each on 32 vCPUs (AMD EPYC, Intel Xeon).", "def2-TZVPD single points in PySCF, in three functionals in SMD water, 2 runs (43 to 44 atoms): 469 to 572 s each on 16 vCPUs (AMD EPYC).", "def2-TZVPD single points in PySCF, in three functionals in SMD water, 3 runs (38 atoms): 551 to 857 s each on 8 vCPUs (AMD EPYC, Intel Xeon)."]}